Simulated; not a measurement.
{"series": "Permittivity and gap: perovskite SrTiO₃ with n times 1 Y for Ti and 1 Nb for Ti, in the lowest arrangement found, stress-free", "what_changes": "the share", "about": "These values are gathered from the members' own records, and the series may have further members that aren't given here. A pair of members is compared in the methods that have both. The methods disagree on it if two put it in opposite orders, each by more than any stated margin, and it's otherwise too close to tell if one is within that margin. Signs are counted likewise. A percentage is null where the mean size is within the margin. Agreement between methods doesn't show that they're right.", "quantities": [{"quantity": "1000 over the mean static permittivity", "methods_and_checks": [{"for": ["n = 0"], "about": "DFT in VASP at 0 K, in small ordered cells, from structures that the learned potential PET-MAD proposed. Each functional has its own relaxations. A ferroelectric cell's permittivity is that of one frozen domain. So a dopant or strain that makes it more polar can lower it here, and yet raise it at room temperature, by bringing the Curie point nearer. No such permittivity has a check against measurements. Of the checks against measurements that bear on such cells, r²SCAN+rVV10 passed 2 and missed 2, as the members' records say. Undoped SrTiO₃ is slightly ferroelectric here in r²SCAN+rVV10 and PBEsol, but not in the LDA, so a change that undoes this can raise its permittivity. The real crystal isn't polar even when cold, because of its ions' quantum motion, which is left out here."}, {"for": ["n = 1 in 8 formula units, Sr₈Ti₆YNbO₂₄", "n = 1 in 4 formula units, Sr₄Ti₂YNbO₁₂"], "about": "DFT in VASP at 0 K, in small ordered cells, from structures that the learned potential PET-MAD proposed. Each functional has its own relaxations. A ferroelectric cell's permittivity is that of one frozen domain. So a dopant or strain that makes it more polar can lower it here, and yet raise it at room temperature, by bringing the Curie point nearer. No such permittivity has a check against measurements. Of the checks against measurements that bear on such cells, r²SCAN+rVV10 passed 2 and missed 3, as the members' records say. It missed the check of changes with doping and alloying. A doped cell is one arrangement in one shape of cell, either of which can decide the sign of a change. Undoped SrTiO₃ is slightly ferroelectric here in r²SCAN+rVV10 and PBEsol, but not in the LDA, so a change that undoes this can raise its permittivity. The real crystal isn't polar even when cold, because of its ions' quantum motion, which is left out here."}], "members": [{"member": "n = 0", "note": "By formal charges, its ions' shifts give a polarisation in µC/cm² of 8.6 in r²SCAN+rVV10, 13.5 in PBEsol and 0 in the LDA. Its own record lists a doubt.", "r²SCAN+rVV10": 1.5, "PBEsol": 3.1, "LDA": 1.5}, {"member": "n = 1 in 8 formula units, Sr₈Ti₆YNbO₂₄", "note": "As the cell repeats, its added Nb and Y atoms form endless rows of sites under 4 Å apart. By formal charges, its ions' shifts give a polarisation in µC/cm² of 22.4 in r²SCAN+rVV10, 24.9 in PBEsol and 21.5 in the LDA. Its own record lists a doubt.", "r²SCAN+rVV10": 17.2, "PBEsol": 18.8, "LDA": 15.7}, {"member": "n = 1 in 4 formula units, Sr₄Ti₂YNbO₁₂", "note": "As the cell repeats, its added Y and Nb atoms form endless sheets of sites under 4 Å apart. By formal charges, its ions' shifts give a polarisation in µC/cm² of 20.2 in r²SCAN+rVV10, 23.3 in PBEsol and 20.1 in the LDA. Its own record lists a doubt.", "r²SCAN+rVV10": 25.5, "PBEsol": 24.7, "LDA": 21.7}], "agreement": {"margin": 0.4, "all methods": {"on_each_member's_sign": {"agree": 3, "disagree": 0}, "on_each_pair's_order": {"agree": 3, "disagree": 0}}, "PBEsol against r²SCAN+rVV10": {"on_each_member's_sign": {"agree": 3, "disagree": 0}, "on_each_pair's_order": {"agree": 3, "disagree": 0}, "mean_difference": 0.8, "mean_absolute_difference_as_percent_of_the_mean_size": 9.0, "mean_absolute_difference_in_changes_between_members_as_percent_of_their_mean_size": 10.0}, "LDA against r²SCAN+rVV10": {"on_each_member's_sign": {"agree": 3, "disagree": 0}, "on_each_pair's_order": {"agree": 3, "disagree": 0}, "mean_difference": -1.77, "mean_absolute_difference_as_percent_of_the_mean_size": 12.0, "mean_absolute_difference_in_changes_between_members_as_percent_of_their_mean_size": 15.8}}}, {"quantity": "the permittivity between fields of ±1 MV/cm along the most polarisable axis", "methods_and_checks": [{"for": ["n = 0"], "about": "DFT in VASP at 0 K, in small ordered cells, from structures that the learned potential PET-MAD proposed. Each functional has its own relaxations. Of the checks against measurements that bear on such cells, r²SCAN+rVV10 passed none and missed 1, as the members' records say."}, {"for": ["n = 1 in 8 formula units, Sr₈Ti₆YNbO₂₄", "n = 1 in 4 formula units, Sr₄Ti₂YNbO₁₂"], "about": "DFT in VASP at 0 K, in small ordered cells, from structures that the learned potential PET-MAD proposed. Each functional has its own relaxations. Of the checks against measurements that bear on such cells, r²SCAN+rVV10 passed none and missed 1, as the members' records say. A doped cell is one arrangement in one shape of cell, either of which can decide the sign of a change."}], "members": [{"member": "n = 0", "note": "The field switches it in r²SCAN+rVV10 and PBEsol. Its own record lists a doubt.", "r²SCAN+rVV10": 239.0, "PBEsol": 267.0, "LDA": 195.0}, {"member": "n = 1 in 8 formula units, Sr₈Ti₆YNbO₂₄", "note": "As the cell repeats, its added Nb and Y atoms form endless rows of sites under 4 Å apart. Its own record lists a doubt.", "r²SCAN+rVV10": 150.0, "PBEsol": 95.1, "LDA": 130.0}, {"member": "n = 1 in 4 formula units, Sr₄Ti₂YNbO₁₂", "note": "As the cell repeats, its added Y and Nb atoms form endless sheets of sites under 4 Å apart. Its own record lists a doubt.", "r²SCAN+rVV10": 46.2, "PBEsol": 49.2, "LDA": 163.0}], "agreement": {"margin": 5.8, "all methods": {"on_each_member's_sign": {"agree": 3, "disagree": 0}, "on_each_pair's_order": {"agree": 2, "disagree": 1}}, "PBEsol against r²SCAN+rVV10": {"on_each_member's_sign": {"agree": 3, "disagree": 0}, "on_each_pair's_order": {"agree": 3, "disagree": 0}, "mean_difference": -7.97, "mean_absolute_difference_as_percent_of_the_mean_size": 19.7, "mean_absolute_difference_in_changes_between_members_as_percent_of_their_mean_size": 43.0}, "LDA against r²SCAN+rVV10": {"on_each_member's_sign": {"agree": 3, "disagree": 0}, "on_each_pair's_order": {"agree": 2, "disagree": 1}, "mean_difference": 17.6, "mean_absolute_difference_as_percent_of_the_mean_size": 41.5, "mean_absolute_difference_in_changes_between_members_as_percent_of_their_mean_size": 83.4}}}, {"quantity": "the gap, in eV", "methods_and_checks": [{"for": ["n = 0"], "about": "DFT in VASP at 0 K, in small ordered cells, from structures that the learned potential PET-MAD proposed. Each functional has its own relaxations, but for the hybrids and any G₀W₀, which are on the r²SCAN+rVV10 structures. Of the checks against measurements that bear on such cells, HSE06 passed 1 and missed none, as the members' records say."}, {"for": ["n = 1 in 8 formula units, Sr₈Ti₆YNbO₂₄", "n = 1 in 4 formula units, Sr₄Ti₂YNbO₁₂"], "about": "DFT in VASP at 0 K, in small ordered cells, from structures that the learned potential PET-MAD proposed. Each functional has its own relaxations, but for the hybrids and any G₀W₀, which are on the r²SCAN+rVV10 structures. Of the checks against measurements that bear on such cells, HSE06 passed 1 and missed none, as the members' records say. A doped cell is one arrangement in one shape of cell, either of which can decide the sign of a change."}], "members": [{"member": "n = 0", "note": "Its own record lists a doubt.", "r²SCAN+rVV10": 2.38, "PBEsol": 2.12, "LDA": 1.98, "HSE06": 3.49, "dielectric-dependent hybrid": 3.42}, {"member": "n = 1 in 8 formula units, Sr₈Ti₆YNbO₂₄", "note": "As the cell repeats, its added Nb and Y atoms form endless rows of sites under 4 Å apart. Its own record lists a doubt.", "r²SCAN+rVV10": 2.55, "PBEsol": 2.22, "LDA": 2.09, "HSE06": 3.66, "dielectric-dependent hybrid": 3.82}, {"member": "n = 1 in 4 formula units, Sr₄Ti₂YNbO₁₂", "note": "As the cell repeats, its added Y and Nb atoms form endless sheets of sites under 4 Å apart. Its own record lists a doubt.", "r²SCAN+rVV10": 3.1, "PBEsol": 2.77, "LDA": 2.57, "HSE06": 4.27, "dielectric-dependent hybrid": 4.54}], "agreement": {"margin": 0.02, "all methods": {"on_each_member's_sign": {"agree": 3, "disagree": 0}, "on_each_pair's_order": {"agree": 3, "disagree": 0}}, "PBEsol against r²SCAN+rVV10": {"on_each_member's_sign": {"agree": 3, "disagree": 0}, "on_each_pair's_order": {"agree": 3, "disagree": 0}, "mean_difference": -0.307, "mean_absolute_difference_as_percent_of_the_mean_size": 11.5, "mean_absolute_difference_in_changes_between_members_as_percent_of_their_mean_size": 9.7}, "LDA against r²SCAN+rVV10": {"on_each_member's_sign": {"agree": 3, "disagree": 0}, "on_each_pair's_order": {"agree": 3, "disagree": 0}, "mean_difference": -0.463, "mean_absolute_difference_as_percent_of_the_mean_size": 17.3, "mean_absolute_difference_in_changes_between_members_as_percent_of_their_mean_size": 18.1}, "HSE06 against r²SCAN+rVV10": {"on_each_member's_sign": {"agree": 3, "disagree": 0}, "on_each_pair's_order": {"agree": 3, "disagree": 0}, "mean_difference": 1.13, "mean_absolute_difference_as_percent_of_the_mean_size": 42.2, "mean_absolute_difference_in_changes_between_members_as_percent_of_their_mean_size": 8.3}, "dielectric-dependent hybrid against r²SCAN+rVV10": {"on_each_member's_sign": {"agree": 3, "disagree": 0}, "on_each_pair's_order": {"agree": 3, "disagree": 0}, "mean_difference": 1.25, "mean_absolute_difference_as_percent_of_the_mean_size": 46.7, "mean_absolute_difference_in_changes_between_members_as_percent_of_their_mean_size": 55.6}}}]}